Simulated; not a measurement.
{"formula": "Cs2AgCl3", "space_group": "Pnma", "property": "band gap under pressure", "method": {"name": "r²SCAN+rVV10, from cells of slightly less and more volume with the shape and atoms relaxed, at 0 K", "program": "dft", "known_error": "In our tests of r²SCAN on nine mostly stiff crystals without moments, the gap's dE/d ln V was on average 1.0 eV from the measured one and its dE/dP 7 meV per GPa, though a soft crystal's error per GPa can be many times that."}, "notes": ["The remaining notes are on the crystal's structure and ground state.", "r²SCAN+rVV10 puts Cu's and Ag's filled d levels too high, so such a compound's gap is typically 1 to 2 eV too narrow, and can close."], "structure": {"cell": {"a": 13.087, "b": 4.513, "c": 13.685}, "sites": [["Cs", "4c", 0.0127, 0.25, 0.173], ["Cs", "4c", 0.1732, 0.25, 0.5188], ["Ag", "4c", 0.2544, 0.25, 0.8005], ["Cl", "4c", 0.137, 0.25, 0.951], ["Cl", "4c", 0.2765, 0.25, 0.2106], ["Cl", "4c", 0.4421, 0.25, 0.8595]], "relaxed_in": "r²SCAN+rVV10", "starting_structure": "a measured one from the Crystallography Open Database"}, "values": {"gap_slope_with_pressure_meV_per_GPa": 96.9, "gap_slope_with_log_volume_eV": -1.84, "least_direct_gap_slope_with_log_volume_eV": -1.84, "hydrostatic_bulk_modulus_GPa": 18.9}, "ground_state": {"method": "r²SCAN+rVV10", "program": "dft", "energy_above_hull_meV_per_atom": 6, "band_gap_eV": 3.55, "magnetic_order": "none"}, "notes_on_the_results": {"notes": ["With 2% less and more volume (steps of 0.02 in ln V), and the shape and atoms relaxed, the pressure changes by +0.40 and −0.36 GPa, which is a bulk modulus of 18.9 GPa. Each 1% of volume changes a by 0.42%, b by 0.41% and c by 0.18%.", "The r²SCAN+rVV10 gap changes by +38 meV when squeezed and by −35 meV when stretched, so dE/d ln V is −1.84 eV and dE/dP is 96.9 meV per GPa.", "The gap stays direct, so the least direct gap has nearly the same slope."]}, "run_times": {"this_property": ["r²SCAN+rVV10 relaxation in a fixed cell, 8 runs (24 atoms, 48 k-points): from 20 s (2 steps) to 37 s (4 steps) on 16 vCPUs (AMD EPYC), summing to 3.5 min.", "r²SCAN+rVV10 single point with band energies, 3 runs (24 atoms, 12 k-points, bands at 14 k-points): 11 s each on 16 vCPUs (AMD EPYC), summing to 33 s.", "Together these used 65 vCPU-minutes."]}}